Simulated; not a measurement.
{"step": "CH2NH2* → CH2* + NH2*", "face": "Ru(10-15)", "about": "Part of a network of reactions for the thermal atomic layer deposition of Ru on itself. The slab was cut from the crystal at rev-vdW-DF2's lattice (a = 2.711, c = 4.276 Å), and is 7.2 Å thick, with its lowest 50% of atoms held. It has narrow (0001) terraces, between steps of both close-packed sorts. In rev-vdW-DF2's tests of this slab with Cl, CO and an adatom, a finer k-mesh than the energies' moved an energy of adsorption by up to 0.01 eV (0.6%), a wider cell (where the site was the same) by 0.01 eV (0.6%), and more held layers by 0.13 eV (7.0%), where the percentages are of those energies' mean size.", "method": "Plane-wave PAW DFT in our DFT code. rev-vdW-DF2 made the structures and vibrations, from starts that learned potentials proposed, and r²SCAN+rVV10, optB88-vdW and RPBE are single points on those structures. optB88-vdW is close kin to rev-vdW-DF2, so their agreement shows little, and RPBE has no dispersion, so it binds large fragments too weakly. A star marks what is adsorbed. Each fragment is alone in its cell on a clean face, where a film that grows is crowded and rough. Energies are electronic, with no zero-point energy unless they say so. The slab is Ru80, with its lowest 40 atoms held, in a cell of 1.35 nm² by 22.5 Å, with a dipole correction. Its k-mesh is 2×2 shifted for structures and 3×3 for energies, which are extrapolated from a Gaussian smearing of 0.2 eV. Each energy had a search for lower electronic states. rev-vdW-DF2's also tested for a magnet, and the other methods have spin only where it found one. Wavenumbers are with the slab held still, so by the reduced mass the stretch of a bond to one of its atoms is too low, by up to about half where that atom is much the lighter. Reactants and products are each at their lowest found, and apart, from runs that aren't among those timed here. Atoms count as bonded within 1.22 times the sum of their covalent radii plus 0.1 Å, and hollows of different stacking aren't told apart.", "search": "The learned potential PET-MAD began 18 scans and 40 guesses with the bonds half made, and refined the lowest, which it also tried at 24 other places. Another learned potential climbed from 32 copies of the lowest tops. DFT tried 3 of the lowest paths, and a lower one may exist. Moves between sites and conformers are taken to be faster than the step. One calculator jumped between all these structures, which is the likely cause of any warning on its trajectory's energy.", "known_errors": ["Against 15 barriers of small molecules on Ru, Rh, Ir and NiAl, derived from measurements (three are those of functionals that match molecular beams, one of them RPBE), the mean absolute error was 0.41 eV (46% of the mean size) in rev-vdW-DF2, 0.50 (55%) in r²SCAN+rVV10, 0.35 (39%) in optB88-vdW and 0.16 (18%) in RPBE. On average rev-vdW-DF2 put the 7 from the gas 0.56 eV (77%) too low, the 5 splittings on the surface 0.29 eV (31%) too low and the 3 recombinations 0.28 eV (22%) too high. In rev-vdW-DF2, 29 differences between them of over 0.2 eV (0.87 on average) were 58% off, and 86% had the right sign. So rev-vdW-DF2 missed our pass mark (0.2 eV and 25%, with differences under 50% off and 85% right in sign). RPBE met it. Trends between faces are barely tested. No measured case had a halogen, a precursor or a large ligand, or was on Mo or a silicide.", "A random 162 steps were searched again on PET-MAD alone, about three times as hard and from another seed. In rev-vdW-DF2 its top was over 0.1 eV lower (about 14% of a typical barrier) in 24, and that much higher in 11. Only 10 of the lower ones were converged saddles that lead to the products, and those were at most 0.5 eV lower.", "As a test of the program alone, VASP made r²SCAN+rVV10 single points on the same structures for 1099 steps of smaller fragments without spin. Its barriers differed from our DFT code's by a mean 0.004 eV (0.6% of their mean size), and by at most 0.03."], "outcome": "The top is a saddle that was converged on DFT's forces, with a negative curvature along its mode. DFT relaxations from its two sides gave the structures before and after it. Those could stop at 0.05 eV/Å, so either may be a shelf and no true minimum.", "top_above_the_reactants_eV": {"rev-vdW-DF2": 1.09, "r²SCAN+rVV10": 1.12, "optB88-vdW": 1.08, "RPBE": 1.07, "range": "0.05 eV, 5% of their mean size (0.04 eV without RPBE)"}, "reaction_energy_eV": {"rev-vdW-DF2": -0.62, "r²SCAN+rVV10": -0.73, "optB88-vdW": -0.52, "RPBE": -0.54, "range": "0.21 eV, 35% of their mean size (0.21 eV without RPBE)", "signs": "agree"}, "rates": {"about": "By transition-state theory, at kT/h over the highest in free energy of the top and the two sides, with no tunnelling, diffusion or count of equivalent paths. Where two fragments meet, a constant is per site, and is to be multiplied by both coverages. The adsorbate's atoms vibrate harmonically on a rigid slab, with imaginary modes and those under 50 cm⁻¹ raised to that, which understates the entropy of what is loosely bound.", "°C": [200, 300, 400], "forward": {"rev-vdW-DF2_zero_point_change_to_the_top_eV": -0.13, "rev-vdW-DF2_prefactor_over_the_top_at_300_°C_per_s": "1.7e+13", "log10_rate_constant_per_s": {"rev-vdW-DF2": [2.9, 4.8, 6.1], "r²SCAN+rVV10": [2.5, 4.5, 5.8], "optB88-vdW": [3.0, 4.9, 6.2], "RPBE": [3.1, 4.9, 6.3], "range": [0.6, 0.4, 0.5], "range_without_RPBE": [0.5, 0.4, 0.4]}}, "backward": {"rev-vdW-DF2_zero_point_change_to_the_top_eV": 0.04, "rev-vdW-DF2_prefactor_over_the_top_at_300_°C_per_s": "2.1e+13", "log10_rate_constant_per_s": {"rev-vdW-DF2": [-5.3, -2.0, 0.3], "r²SCAN+rVV10": [-6.9, -3.3, -0.8], "optB88-vdW": [-4.1, -1.1, 1.1], "RPBE": [-4.2, -1.1, 1.1], "range": [2.8, 2.2, 1.9], "range_without_RPBE": [2.8, 2.2, 1.9]}}}, "in_rev-vdW-DF2": {"apart": {"CH2NH2*": "C to 1 Ru; N to 1 Ru", "CH2*": "C to 3 Ru; H to 1 Ru", "NH2*": "N to 2 Ru"}, "along_the_path": {"before": {"eV_against_the_top_on_the_structures_mesh": -1.09, "parting_C1–N4_Å": 1.48, "bonded": "C to 1 Ru; N to 1 Ru"}, "top": {"eV_against_the_top_on_the_structures_mesh": 0.0, "parting_C1–N4_Å": 2.08, "bonded": "C to 2 Ru; N to 1 Ru"}, "after": {"eV_against_the_top_on_the_structures_mesh": -1.38, "parting_C1–N4_Å": 3.02, "bonded": "C to 2 Ru; N to 2 Ru"}}, "at_the_top": {"bonds_to_the_slab_Å": {"C1–Ru(s)": [2.05, 2.39], "N4–Ru(s)": [2.0]}, "own_bonds_Å": {"C1–H2": 1.1, "C1–H3": 1.1, "N4–H5": 1.02, "N4–H6": 1.02}, "bader_charge_e": -0.37, "bader_charges_e": {"C1": -0.27, "H2": 0.04, "H3": 0.05, "N4": -0.97, "H5": 0.39, "H6": 0.38}, "work_function_eV": {"clean": 4.87, "with_it": 4.38}, "d_band_centre_of_the_bonded_atoms_when_clean_eV": -1.32, "largest_move_of_a_slab_atom_Å": 0.09, "wavenumbers_cm-1": "439i 70 122 134 434 488 527 576 619 656 847 950 1283 1464 2959 3058 3382 3495", "structure_Å": "C1 0.00 0.00 1.53; H2 0.61 0.20 2.43; H3 -1.07 -0.08 1.75; N4 0.26 -2.05 1.75; H5 -0.69 -2.36 1.98; H6 0.89 -2.12 2.56; Ru(s) 0.81 -1.54 -0.10; Ru(s) 0.54 1.14 -0.08"}}, "run_times": ["a search for a fragment's poses with the learned potential PET-MAD (86 atoms): 158 s on 16 vCPUs (Intel Xeon).", "a search for a step's saddles with the learned potential PET-MAD (86 atoms): 1,398 s on 16 vCPUs (AMD EPYC).", "rev-vdW-DF2 search for a saddle and its ends in our DFT code, with the learned potential PET-MAD choosing the steps, 2 runs (86 atoms): 679 to 949 s each on 16 vCPUs (Intel Xeon).", "rev-vdW-DF2 relaxation of a slab in our DFT code (80 atoms): 45 s on 16 vCPUs (AMD EPYC).", "rev-vdW-DF2 single point on a slab in our DFT code, with a search for lower electronic states, 3 runs (80 to 86 atoms): 29 to 1,247 s each on 16 vCPUs (AMD EPYC, Intel Xeon).", "r²SCAN+rVV10 single point on a slab in our DFT code, with a search for lower electronic states, 2 runs (80 to 86 atoms): 156 to 218 s each on 16 vCPUs (AMD EPYC).", "optB88-vdW single point on a slab in our DFT code, with a search for lower electronic states, 2 runs (80 to 86 atoms): 54 to 57 s each on 16 vCPUs (AMD EPYC).", "RPBE single point on a slab in our DFT code, with a search for lower electronic states, 2 runs (80 to 86 atoms): 37 to 68 s each on 16 vCPUs (AMD EPYC).", "searches for saddles and their ends with a learned potential, and not DFT (86 atoms): 12 s on one shared H100.", "rev-vdW-DF2 force constants of an adsorbate by finite differences in our DFT code (86 atoms): 1,053 s on 16 vCPUs (AMD EPYC)."]}